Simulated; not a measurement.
{"formula": "CdIn2Te4", "space_group": "I-4", "property": "band gap", "method": {"name": "HSE06, without phonons or spin–orbit coupling, but for the values that name the coupling", "program": "dft", "known_error": "In our tests on 150 semiconductors to which it gave 1 to 4 eV, HSE06 missed the measured gap by 0.3 eV on average, and was up to about 1 eV too narrow in ionic ones."}, "notes": ["The change that spin–orbit coupling makes to the gap is from HSE06 made self-consistent with it.", "In our tests on 16 gaps under 4 eV, HSE06 with the coupling was 0.2 eV narrower than measured on average, and it can be 1 eV narrower in an ionic crystal."], "structure": {"cell": {"a": 6.292, "c": 12.475}, "sites": [["Cd", "2a", 0, 0, 0], ["In", "2b", 0, 0, 0.5], ["In", "2c", 0, 0.5, 0.25], ["Te", "8g", 0.2236, 0.2721, 0.6376]], "relaxed_in": "r²SCAN+rVV10", "starting_structure": "a measured one from the Crystallography Open Database"}, "values": {"band_gap_eV": 1.67, "gap_type": "direct", "valence_top_at": "Γ", "conduction_bottom_at": "Γ", "least_direct_gap_eV": 1.67, "band_gap_with_spin_orbit_eV": 1.36, "least_direct_gap_with_spin_orbit_eV": 1.36}, "measured": ["The measured band gap is 1.27 eV, at an unstated temperature, by optical absorption, on a Bridgman-grown crystal, taken here to be of the form with space group I-4 (Grushka et al., Semiconductors, 2018).", "A measured gap includes the effects of vibrations and of spin–orbit coupling, which usually narrow it, and an optical one is lower again by the exciton's binding. Where the gap is indirect, a value that isn't said to be direct or indirect may be the lowest direct gap.", "Measured: band gap 1.15 eV (indirect).", "Measured: band gap 1.15 eV (293 K, indirect, unpolarized, optical absorption).", "Measured: smallest direct gap 1.25 eV (293 K, unpolarized, optical absorption).", "Measured: smallest direct gap 1.25 eV."], "ground_state": {"method": "r²SCAN+rVV10", "program": "dft", "energy_above_hull_meV_per_atom": 0, "band_gap_eV": 1.34, "band_gap_with_spin_orbit_eV": 1.07, "magnetic_order": "none"}, "run_times": {"this_property": ["HSE06 single point with band energies (7 atoms, 75 k-points, bands at 5 k-points): 33 s on 16 vCPUs (AMD EPYC).", "HSE06 single point (7 atoms, 16 k-points): 11 s on 16 vCPUs (Intel Xeon).", "HSE06+SOC single point (7 atoms, 16 k-points): 44 s on 16 vCPUs (Intel Xeon).", "Together these used 23 vCPU-minutes."]}}